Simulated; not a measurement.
{"formula": "MnPd4Al5", "space_group": "P4/mmm", "property": "orbital make-up of the electronic states", "method": {"name": "r²SCAN, with Löwdin's projections of the states", "program": "our DFT code", "known_error": "In our tests on 61 crystals, our DFT code and VASP agreed within 0.05 eV on a centre and 1 point on a share nine times in ten, but another choice of orbitals often changes a share by 10 to 60% of itself, and typically moves a centre by 0.1 eV, or by 0.3 for an early metal's d and 0.7 for a metal's p."}, "notes": ["Our DFT code projects the states on free atoms' orbitals, made orthogonal by Löwdin's method, and our own script averages over energy, so counts and shares are approximate.", "A shell's centre is the mean energy of the middle 80% of its filled states, over all its element's atoms, and its marks are the means around their 10% and 90% points. Its count includes its share of the bonds, so a formally empty shell has one too.", "Energies are from the Fermi level, and states are counted down to −12 eV, or −17 for Al 3p. A shell may have gaps between its marks, so its centre is a mean and needn't be a level. Weight in a distant band can pull a mark far out, and the centre too.", "Densities of states are of both spins, and are converged to about 5%, except beside narrow peaks and in dips. Those at the Fermi level are averaged over about 0.1 eV, so beside a steep edge they take in its tail.", "The rest of the states lies in shells that aren't named, such as most elements' outer s, or in no orbital, as between the atoms. Most metals' empty p shells aren't projected on, so their neighbours' counts and shares take in part of that weight.", "The remaining notes are on the crystal's structure and ground state.", "r²SCAN can give a metal moments that are too large, or that the real one lacks, and can choose the wrong order."], "caution": "The crystal's structure or ground state is in some doubt; see the notes after the results.", "values": {"filled_shells": {"Mn 3d": {"electrons_per_atom": 5.8, "centre_eV": -2.58, "lower_mark_eV": -4.3, "upper_mark_eV": -0.8}, "Pd 4d": {"electrons_per_atom": 9.4, "centre_eV": -4.18, "lower_mark_eV": -6.1, "upper_mark_eV": -2.3}, "Al 3p": {"electrons_per_atom": 2.2, "centre_eV": -4.21, "lower_mark_eV": -8.0, "upper_mark_eV": -0.7}}, "states_at_the_fermi_level_per_eV_per_atom": 0.34, "mean_states_per_eV_per_atom_in_ranges_from_the_fermi_level": {"−1.5 to 0 eV": 0.43, "−0.3 to 0 eV": 0.35, "0 to 0.3 eV": 0.31, "0 to 1.5 eV": 0.32}, "shares_at_the_fermi_level_percent": {"Al 3p": 40, "Pd 4d": 23, "Mn 3d": 19, "the rest": 17}, "states_at_the_fermi_level_per_eV_per_atom_of_its_element": {"Mn 3d": 0.67, "Pd 4d": 0.2, "Al 3p": 0.28}}, "structure": {"cell": {"a": 3.005, "c": 15.719}, "sites": [["Mn", "1a", 0, 0, 0], ["Pd", "2g", 0, 0, 0.2024], ["Pd", "2g", 0, 0, 0.4001], ["Al", "1d", 0.5, 0.5, 0.5], ["Al", "2h", 0.5, 0.5, 0.1023], ["Al", "2h", 0.5, 0.5, 0.3017]], "relaxed_in": "r²SCAN", "starting_structure": "a calculated one from the Alexandria database"}, "ground_state": {"method": "r²SCAN", "program": "our DFT code", "energy_above_hull_meV_per_atom": 40, "magnetic_order": "antiferromagnetic", "kind_of_order_is_decided_in_this_method": false}, "notes_on_the_results": {"notes": ["Within 1.5 eV of the Fermi level the density of states, per eV and atom and averaged over about 0.1 eV, is highest (0.58) at −0.85 eV. It stays above half of that from −1.53 to +0.28 eV, which reaches beyond those 1.5 eV. Within 1.5 eV of the Fermi level it is lowest (0.27) at +0.75 eV.", "The remaining notes are on the crystal's structure and ground state.", "The magnetic order is undecided, since the lowest states are too close to rank with confidence."]}, "run_times": {"this_property": ["Our DFT code, r²SCAN single point with density of states (20 atoms, 432 k-points, 1,452-point k-mesh for the density of states, spin-polarised): 62 s on 16 vCPUs (AMD EPYC)."]}}